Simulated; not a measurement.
{"material": "amorphous Sc₀.₈Ta₀.₂O₁.₇ on Ge", "family": "amorphous insulators on silicon, germanium and other cubic channels", "design": {"channel": "Ge", "host": "Sc", "guest": "Ta", "share": 0.2, "nitrogen": 0}, "what": "one cell of amorphous Sc₀.₈Ta₀.₂O₁.₇", "formula": "Sc32Ta8O68", "method": "Quenched from the melt with the learned potential PET-MAD, which also gave the vibrations, and relaxed with its cell in r²SCAN (our DFT code). The gap with vibrations is from one snapshot, so its difference from the gap at rest is noisy. A gap is at Γ. It passes over one filled level for every 20 anions, and up to as many empty ones that are spread over fewer than ten atoms. Our DFT code is version 0.2.0, and VASP is version 6.6.1, in our patched build r10. PET-MAD gives forces in two ways, as the gradient of its energy and by a quicker direct prediction, which needn't agree with it. This cell was quenched with the gradient, and the glasses in the method's own check against measurements with the direct forces. The optical permittivity is from r²SCAN in VASP.", "check_against_measurements": {"summary": "This method failed its check, against internal photoemission from one group on 12 channels and photoemission from seven groups on silicon. Between channels, a change in the insulator's conduction edge over the channel's valence edge was 0.68 eV off (root mean square), where 0.5 was allowed and predicting no change gives 0.70. A change of insulator was 0.69 eV off for electrons, against 0.64, and 0.87 for holes, against 0.92. Without silica, both were about twice as far off as predicting no change. Against internal photoemission, the conduction edges of insulators other than silica lay 0.5 eV too low on silicon, on average, and 0.5 eV too high on germanium. Barriers for holes were 0.7 eV too high on average, and Al₂O₃'s and HfO₂'s on silicon 0.9 to 2.3 eV too high. Nine of the alloy channels weren't compared, SiGe among them. The channel's gap, which the barrier for electrons subtracts, is unchecked, as are the density, the permittivity and the bonds.", "properties": {}}, "caveats": ["By our own rule, a cell is partly crystallised if its cations' strongest Bragg peak is over half a perfect crystal's. Glassy ones have 0.15 to 0.4 of it, and some lie between.", "The hybrid's gaps of these glasses can miss those of real films by about 2 eV either way. Silica's is 9.9 eV against a measured 8.9 (Afanas'ev and Stesmans, 2000)."], "quench_ps": 14.1, "partly_crystallised": false, "density_g_cm3": 4.919, "optical_permittivity_zz": 4.34, "gap_ev": {"r2scan": 4.107, "hse06": 5.202, "dielectric_dependent_pbe0": 5.787, "dielectric_dependent_pbe0_with_vibrations": 5.588}, "cations": {"Sc": {"anions_around": 6.062, "median_bond_angstrom": 2.129}, "Ta": {"anions_around": 6.125, "median_bond_angstrom": 1.97}}, "largest_force_left_ev_angstrom": 0.06, "structure_from_learned_potential": {"lattice_angstrom": [[11.138, 0.0, 0.0], [0.0, 11.138, 0.0], [0.0, 0.0, 11.138]], "sites_fractional": [["Ta", 0.9391, 0.1421, 0.3903], ["O", 0.0331, 0.2042, 0.5222], ["O", 0.6419, 0.8023, 0.7841], ["Sc", 0.1946, 0.0983, 0.5115], ["Sc", 0.0033, 0.0514, 0.7744], ["Ta", 0.1108, 0.3453, 0.6169], ["O", 0.5586, 0.0465, 0.8888], ["Sc", 0.4404, 0.0062, 0.4844], ["Sc", 0.6859, 0.24, 0.4962], ["O", 0.6637, 0.1582, 0.6495], ["Sc", 0.5634, 0.51, 0.5138], ["O", 0.3646, 0.1261, 0.6106], ["O", 0.657, 0.6845, 0.2377], ["Sc", 0.7756, 0.8591, 0.8915], ["Sc", 0.8628, 0.7109, 0.5569], ["Sc", 0.7773, 0.4431, 0.7281], ["Ta", 0.4915, 0.7871, 0.7209], ["O", 0.8761, 0.5767, 0.6723], ["Sc", 0.7204, 0.3003, 0.1588], ["O", 0.8108, 0.0709, 0.4766], ["O", 0.8128, 0.1215, 0.2331], ["O", 0.9167, 0.4779, 0.8893], ["O", 0.207, 0.6395, 0.3775], ["Sc", 0.6358, 0.7607, 0.4141], ["O", 0.1231, 0.5103, 0.6866], ["O", 0.2679, 0.6879, 0.6077], ["Sc", 0.1917, 0.8525, 0.6752], ["O", 0.3215, 0.8193, 0.0073], ["O", 0.4946, 0.8685, 0.3674], ["O", 0.2852, 0.9091, 0.5184], ["O", 0.6947, 0.7412, 0.019], ["O", 0.8317, 0.9871, 0.7656], ["O", 0.6457, 0.251, 0.9976], ["O", 0.5783, 0.9575, 0.1427], ["Sc", 0.6612, 0.1826, 0.8266], ["O", 0.4401, 0.4865, 0.6399], ["O", 0.4304, 0.6397, 0.1284], ["O", 0.883, 0.2932, 0.0673], ["O", 0.8346, 0.9328, 0.0588], ["Sc", 0.1085, 0.6121, 0.5302], ["O", 0.2414, 0.3018, 0.5224], ["O", 0.8144, 0.2826, 0.8084], ["O", 0.5018, 0.273, 0.7931], ["Ta", 0.9556, 0.3057, 0.9079], ["Sc", 0.4315, 0.8529, 0.1714], ["O", 0.3506, 0.8932, 0.7734], ["O", 0.1085, 0.338, 0.9956], ["Ta", 0.7797, 0.8002, 0.1588], ["O", 0.4726, 0.6041, 0.3684], ["Sc", 0.27, 0.2983, 0.9199], ["O", 0.1594, 0.4439, 0.2545], ["O", 0.6706, 0.4315, 0.3068], ["Sc", 0.3037, 0.548, 0.7377], ["O", 0.9236, 0.4759, 0.242], ["O", 0.1113, 0.9169, 0.8567], ["Sc", 0.8487, 0.4745, 0.4111], ["O", 0.0746, 0.0226, 0.384], ["O", 0.1825, 0.6521, 0.8663], ["O", 0.5117, 0.7157, 0.5689], ["O", 0.2843, 0.8451, 0.2734], ["O", 0.9624, 0.6467, 0.418], ["O", 0.434, 0.4155, 0.2358], ["Sc", 0.6608, 0.0335, 0.2829], ["O", 0.5292, 0.9518, 0.64], ["O", 0.5092, 0.3299, 0.475], ["O", 0.971, 0.1286, 0.9349], ["O", 0.3228, 0.1114, 0.3613], ["O", 0.8457, 0.2901, 0.3967], ["Sc", 0.0383, 0.3513, 0.1745], ["Sc", 0.4476, 0.2485, 0.3277], ["Sc", 0.2123, 0.0039, 0.2555], ["Sc", 0.5074, 0.116, 0.0543], ["O", 0.1164, 0.015, 0.6472], ["O", 0.6587, 0.5017, 0.8445], ["Sc", 0.3011, 0.5435, 0.2524], ["Ta", 0.2282, 0.9628, 0.9719], ["O", 0.7132, 0.4052, 0.5682], ["Sc", 0.0057, 0.6298, 0.7931], ["O", 0.7429, 0.8358, 0.5403], ["Sc", 0.9405, 0.0827, 0.1041], ["O", 0.1922, 0.6214, 0.1137], ["O", 0.6433, 0.4764, 0.0777], ["O", 0.0431, 0.2555, 0.7558], ["Sc", 0.0432, 0.611, 0.2559], ["Ta", 0.3014, 0.643, 0.9877], ["O", 0.4082, 0.2684, 0.0233], ["Sc", 0.3429, 0.7535, 0.4403], ["O", 0.1124, 0.9908, 0.0937], ["O", 0.0328, 0.1853, 0.2353], ["O", 0.3469, 0.0191, 0.111], ["O", 0.5768, 0.1966, 0.2105], ["O", 0.755, 0.8776, 0.308], ["O", 0.0349, 0.7471, 0.6428], ["O", 0.3513, 0.4816, 0.9336], ["Sc", 0.7185, 0.9873, 0.6223], ["O", 0.7253, 0.6105, 0.4684], ["O", 0.5708, 0.1119, 0.4192], ["O", 0.2792, 0.1042, 0.8881], ["Sc", 0.4244, 0.0593, 0.7658], ["Sc", 0.405, 0.3079, 0.6324], ["Sc", 0.7642, 0.5847, 0.9587], ["O", 0.0197, 0.4379, 0.506], ["O", 0.9169, 0.7117, 0.1645], ["O", 0.8773, 0.7173, 0.8801], ["Ta", 0.5654, 0.5367, 0.2235], ["O", 0.4203, 0.673, 0.8273], ["O", 0.2626, 0.3511, 0.745], ["Sc", 0.5271, 0.3892, 0.9428]]}, "structure_after_r2scan": {"lattice_angstrom": [[10.751, -0.039, 0.194], [-0.039, 11.541, -0.023], [0.194, -0.023, 10.816]], "sites_fractional": [["Ta", 0.9391, 0.1486, 0.3789], ["O", 0.0341, 0.2296, 0.4941], ["O", 0.6206, 0.7968, 0.793], ["Sc", 0.1863, 0.1148, 0.5053], ["Sc", 0.98, 0.0619, 0.7783], ["Ta", 0.097, 0.3491, 0.6297], ["O", 0.5593, 0.0476, 0.8915], ["Sc", 0.4349, 0.0104, 0.4764], ["Sc", 0.6624, 0.2355, 0.4861], ["O", 0.6162, 0.1639, 0.656], ["Sc", 0.5658, 0.5023, 0.5045], ["O", 0.3548, 0.1229, 0.605], ["O", 0.7193, 0.6626, 0.2321], ["Sc", 0.6789, 0.9189, 0.9343], ["Sc", 0.8591, 0.7129, 0.5791], ["Sc", 0.7995, 0.4455, 0.7094], ["Ta", 0.4645, 0.7848, 0.7112], ["O", 0.8246, 0.6246, 0.7368], ["Sc", 0.7317, 0.2779, 0.1839], ["O", 0.8294, 0.0896, 0.5023], ["O", 0.8158, 0.1056, 0.228], ["O", 0.9669, 0.4624, 0.8327], ["O", 0.2297, 0.6329, 0.3862], ["Sc", 0.6609, 0.7552, 0.3975], ["O", 0.1482, 0.5127, 0.6444], ["O", 0.2893, 0.7174, 0.6353], ["Sc", 0.1768, 0.8752, 0.6809], ["O", 0.303, 0.7979, 0.0084], ["O", 0.5133, 0.8634, 0.3431], ["O", 0.2815, 0.9054, 0.5073], ["O", 0.6495, 0.7697, 0.0291], ["O", 0.7893, 0.0236, 0.7773], ["O", 0.6373, 0.2536, 0.0042], ["O", 0.5855, 0.9688, 0.1093], ["Sc", 0.6799, 0.1769, 0.8246], ["O", 0.4317, 0.4786, 0.6288], ["O", 0.436, 0.6461, 0.1295], ["O", 0.8765, 0.3451, 0.0728], ["O", 0.8397, 0.924, 0.0363], ["Sc", 0.133, 0.6491, 0.5496], ["O", 0.2351, 0.2979, 0.5307], ["O", 0.8087, 0.2985, 0.811], ["O", 0.4618, 0.262, 0.8191], ["Ta", 0.9546, 0.3175, 0.9205], ["Sc", 0.4468, 0.8395, 0.1485], ["O", 0.3367, 0.9011, 0.7914], ["O", 0.1171, 0.3317, 0.9951], ["Ta", 0.8167, 0.7771, 0.1248], ["O", 0.496, 0.6023, 0.3549], ["Sc", 0.2882, 0.2823, 0.9264], ["O", 0.2423, 0.374, 0.2805], ["O", 0.6967, 0.4373, 0.2774], ["Sc", 0.3023, 0.5343, 0.7479], ["O", 0.9861, 0.4791, 0.278], ["O", 0.0954, 0.9316, 0.8564], ["Sc", 0.848, 0.4624, 0.4124], ["O", 0.0695, 0.0304, 0.3707], ["O", 0.1739, 0.6246, 0.8837], ["O", 0.5171, 0.7233, 0.5564], ["O", 0.2936, 0.8294, 0.2654], ["O", 0.9819, 0.659, 0.4452], ["O", 0.4707, 0.4231, 0.2024], ["Sc", 0.66, 0.0089, 0.2706], ["O", 0.5138, 0.9433, 0.6415], ["O", 0.4967, 0.3184, 0.4539], ["O", 0.9457, 0.1439, 0.9463], ["O", 0.3229, 0.1041, 0.353], ["O", 0.8215, 0.2837, 0.3657], ["Sc", 0.086, 0.3576, 0.1843], ["Sc", 0.3978, 0.2691, 0.2806], ["Sc", 0.2202, 0.9841, 0.2541], ["Sc", 0.5016, 0.1253, 0.0626], ["O", 0.092, 0.0212, 0.6353], ["O", 0.638, 0.4873, 0.8018], ["Sc", 0.3264, 0.5269, 0.265], ["Ta", 0.237, 0.9513, 0.9612], ["O", 0.7046, 0.3951, 0.556], ["Sc", 0.9872, 0.6383, 0.8373], ["O", 0.7544, 0.8415, 0.532], ["Sc", 0.9527, 0.0602, 0.1014], ["O", 0.1994, 0.5729, 0.135], ["O", 0.6369, 0.5254, 0.0296], ["O", 0.038, 0.2384, 0.7498], ["Sc", 0.0635, 0.6359, 0.2745], ["Ta", 0.3055, 0.6275, 0.9981], ["O", 0.3662, 0.2412, 0.0885], ["Sc", 0.3634, 0.7603, 0.4265], ["O", 0.1166, 0.9766, 0.0959], ["O", 0.0307, 0.197, 0.2162], ["O", 0.3523, 0.9946, 0.0993], ["O", 0.5726, 0.1818, 0.2313], ["O", 0.7656, 0.8663, 0.2734], ["O", 0.0317, 0.7501, 0.6758], ["O", 0.3646, 0.4724, 0.9397], ["Sc", 0.7033, 0.9953, 0.6033], ["O", 0.7354, 0.6058, 0.4808], ["O", 0.6078, 0.0627, 0.4419], ["O", 0.2819, 0.1006, 0.892], ["Sc", 0.4303, 0.0709, 0.761], ["Sc", 0.3954, 0.304, 0.6281], ["Sc", 0.6875, 0.6445, 0.8858], ["O", 0.9467, 0.425, 0.5714], ["O", 0.9771, 0.7469, 0.1738], ["O", 0.8599, 0.6798, 0.9683], ["Ta", 0.5947, 0.5451, 0.1972], ["O", 0.4215, 0.6657, 0.8353], ["O", 0.2462, 0.3571, 0.7542], ["Sc", 0.5466, 0.3979, 0.9297]]}, "run_times": ["r²SCAN and HSE06 on the channel's crystal in our DFT code (8 atoms): 44 s on 16 vCPUs (Intel Xeon).", "melt and quench of the insulator on the channel with PET-MAD, 10 runs (228 atoms): 744 to 1,160 s each on 16 vCPUs (Intel Xeon).", "r²SCAN relaxation of the stack in our DFT code, 10 runs (228 atoms): 250 to 627 s each on 16 vCPUs (Intel Xeon).", "melt, quench and vibrations of the glass with PET-MAD, on its energy's gradient, 6 runs (108 atoms): 2,922 to 3,204 s each on 4 vCPUs (Intel Xeon).", "r²SCAN relaxation of the glass in our DFT code, 6 runs (108 atoms): 87 to 781 s each on 16 vCPUs (AMD EPYC, Intel Xeon).", "levels of the glass in our DFT code, once with HSE06 and twice with dielectric-dependent PBE0, 6 runs (108 atoms): 212 to 793 s each on 16 vCPUs (AMD EPYC, Intel Xeon)."]}